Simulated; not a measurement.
{"reaction": "[Ga(C₃H₄N₂)₂(H₂O)₄]³⁺ ⇌ [Ga(C₃H₄N₂)₂(OH)(H₂O)₃]²⁺ + H⁺", "what": "Loss of a proton from Ga(III) with 2 × imidazole, at a net charge of +3", "ligand": {"name": "imidazole", "as_a_neutral_molecule": "C₃H₄N₂", "SMILES_without_its_movable_protons,_and_with_its_donors_numbered": "c1c[n-:1]c[n:2]1"}, "about": "An equilibrium in water at 25 °C and infinite dilution, of the sort that decides what wet etches, cleans and polishes dissolve and keep in solution. A complex here has one central atom, and is given in its lowest form found, with whatever number of bound waters that has. Ions and ligands are crossed to fill series, so many of these species would really precipitate, polymerise or react further, or form too slowly to be seen, and none of that is considered.", "series": ["Loss of a proton from M(III) with 2 × imidazole, at a net charge of +3", "Loss of a proton from Ga(III) with 2 × L, at a net charge of +3", "Loss of a proton from Ga(III) with n × imidazole, at a net charge of +3", "Loss of a proton from Ga(III) with 2 × imidazole, at a net charge of q"], "method": {"solvent": "There are two models of the water, both inside a continuum. The fuller one gives each solute 12 explicit outer waters, beyond any that are bound to its centre. The other has no outer waters. The continuum has no hydrogen bonds, and hydrates small or highly charged ions too weakly, so without outer waters a reaction that neutralises charge is often too favourable by many powers of ten.", "structures": "The learned potential OrbMol-v2, with a cheap continuum and corrections from DFT, searched the number of bound waters, the donors, the protons' places, the shape and the conformation. The lowest forms were then relaxed in B3LYP-D4 by PySCF, in C-PCM water with SMD's radii, with def2-SVP on H to F, def2-TZVP on heavier atoms (less the main groups' f functions), and diffuse functions on N, chalcogens and halogens. They were ranked by their free energy in ωB97M-V, the main method, less 8 kJ/mol for each bound water, which is our estimate of its gain from outer waters. The lowest was given outer waters, as were any close second and any likely form with one or two more bound waters, which may last only among outer ones. The lowest of those was then taken, by that method and the potential's vibrations, or by DFT's own where those were in doubt. It's used in every method. The model with no outer waters uses the form from which that cluster was begun, which needn't be its own lowest. Except under its clusters, a species is described below as it is with no outer waters.", "outer_waters": "The learned potential searched about 250 arrangements of the outer waters on that form, and B3LYP-D4 relaxed the whole of the likeliest cluster in which the solute keeps its protons and ligands. Its vibrations are from one-sided differences of DFT's forces, less the potential's estimate of their anharmonic error. A solute X has the chemical potential of X(H₂O)₁₂, less that of (H₂O)₁₂ at a twelfth of the liquid's concentration. One minimum so stands for the liquid's many arrangements. Bound waters may come off as it relaxes, which leaves more than 12 outer ones, and those further ones are subtracted at water's own chemical potential. The solute's conformation isn't searched again among the waters, so it may keep an inner hydrogen bond that they would really open. A free ligand, or an ion with only water's ligands, usually has the mean of two or three independent searches. Any CCSD(T) value with outer waters is ωB97M-V's, plus what CCSD(T) changes in the reaction without them, in which each proton is for this counted as H₃O⁺ less H₂O. There is none if a species has another form among the waters.", "free_energies": "All methods share the terms for nuclear motion: a rigid rotor with B3LYP-D4's unscaled harmonic vibrations, from differences of its forces, with Grimme's free-rotor entropy for modes under about 100 cm⁻¹. Small imaginary wavenumbers, which waters' nearly free turns often give, count as real. The terms include the spin's multiplicity and the symmetry number, which for a complex and its clusters is that of its donors on the nearest ideal polyhedron, halved if it's chiral and its ligand isn't. A linear complex has the whole molecule's, if that is larger. Other forms, conformers and orbital degeneracy aren't counted. Solutes are at 1 mol/L, and water is the pure liquid.", "energies": "Final energies are single points by PySCF, in the def2-TZVPD basis with density fitting, in SMD's continuum of water at 25 °C, with SMD18's radii for Br and I and at least 2 Å for each metal. Elements past Kr have def2's scalar-relativistic core potentials, and there is no other relativity, no spin–orbit coupling and no counterpoise correction. The second continuum is C-PCM, with 1.2 times the van der Waals radii (1.32 Å for H, and at least 2.4 Å for metals) and no surface tensions. The values in a vacuum are on the same structures. There most ions with two or more negative charges don't bind their last electrons, which only the basis holds in.", "water": "With outer waters, a water molecule's chemical potential is the step from (H₂O)₁₂ to (H₂O)₁₃, by the means of about 16 searches of each. Without them, it's that of one molecule in the continuum, at 55.34 mol/L.", "protons": "With outer waters, the proton's chemical potential is calculated, as the step from (H₂O)₁₂ to H⁺(H₂O)₁₂. Without them it isn't calculated: its hydration free energy is −1112.5 kJ/mol, which Tissandier and colleagues derived from measurements (as given by Kelly, Cramer and Truhlar, J. Phys. Chem. B 111, 408).", "properties": "Charges, spins and Wiberg's bond orders are of ωB97M-V's orbitals in SMD, in intrinsic atomic orbitals that are built on the free atoms' Hartree–Fock orbitals. The frontier levels are that calculation's too, where the lowest empty one is often a diffuse state, and the dipole is about the centre of mass.", "tests": "Of 464 species that were searched again with twice the starts, 13 came out over 14 kJ/mol lower with outer waters, which is 2.5 powers of ten in a constant, and 13 as much higher. The largest fall was 25 kJ/mol. Of 925 searches of outer waters on ions that had several, 1 ended over 25 kJ/mol above their middle one, or the lower of two. Such a stray is left out, but wouldn't be noticed in a complex with a ligand, which nearly always has only one. In 189 reactions with no outer waters, ωB97M-V/def2-QZVPPD was 2.9 kJ/mol from the main method on average (4.2% of their free energies' mean size). In 189 reactions with no outer waters, ωB97M-V by Psi4 was 0.9 kJ/mol from the main method on average (1.3% of their free energies' mean size).", "runs": "The runs below include those on rival forms, whose warnings needn't apply to the forms that are used."}, "results": [{"model": "with 12 outer waters", "equation": "[Ga(C₃H₄N₂)₂(H₂O)₄]³⁺ ⇌ [Ga(C₃H₄N₂)₂(OH)(H₂O)₃]²⁺ + H⁺", "known_error": "Against 183 pKa values of complexes and oxoacids that were measured, or follow from measured constants, ωB97M-V's values with 12 outer waters were 1.6 powers of ten off on average (26% of their mean size), with a mean error of −0.3. The other methods' average misses were: PBE0-D3(BJ) 2.2, r²SCAN-D4 2.6, CCSD(T) 2.1 (on 81). Between like-charged cases that differ only in the ion or the ligand, the 1548 changes were off by 55% of their measured mean size, and 90% of the 1221 of a power of ten or more had the right sign. Within one oxidation state, the 563 changes were off by 80% of their measured mean size, and 85% of the 362 of a power of ten or more had the right sign. The check of ωB97M-V, whose marks were 2 powers of ten, 50% and 85%, was missed. For the 15 with this case's charges, the mean error was −0.6, with a standard deviation of 1.4. For the 4 with this ion, the mean error was +0.5. Too few have this ligand to give an error for those.", "scatter": "Independent searches of one solute's outer waters scatter by about 6 kJ/mol, which here is a standard deviation of about 1.4 in the value.", "pKa": {"ωB97M-V": 3.0, "PBE0-D3(BJ)": 2.3, "r²SCAN-D4": 1.3}, "agreement": "The 3 methods agree in sign, and span 1.7, or 57% of ωB97M-V's value. They share the structures and the model of the water, whose errors aren't in that spread."}, {"model": "with no outer waters", "equation": "[Ga(C₃H₄N₂)₂(H₂O)₄]³⁺ ⇌ [Ga(C₃H₄N₂)₂(OH)(H₂O)₃]²⁺ + H⁺", "known_error": "Against 184 pKa values of complexes and oxoacids that were measured, or follow from measured constants, ωB97M-V's values with no outer waters were 3.7 powers of ten off on average (61% of their mean size), with a mean error of −1.6. The other methods' average misses were: PBE0-D3(BJ) 3.7, r²SCAN-D4 3.6, LC-ωPBE-D3(BJ) 3.8, CCSD(T) 4.3 (on 98). Between like-charged cases that differ only in the ion or the ligand, the 1583 changes were off by 91% of their measured mean size, and 87% of the 1256 of a power of ten or more had the right sign. Within one oxidation state, the 564 changes were off by 118% of their measured mean size, and 85% of the 363 of a power of ten or more had the right sign. The check of ωB97M-V, whose marks were 2 powers of ten, 50% and 85%, was missed. For the 15 with this case's charges, the mean error was −6.8, with a standard deviation of 3.8. For the 4 with this ion, the mean error was −5.2. Too few have this ligand to give an error for those.", "pKa": {"ωB97M-V": -3.5, "PBE0-D3(BJ)": -0.7, "r²SCAN-D4": -2.3, "LC-ωPBE-D3(BJ)": -0.5}, "agreement": "The 4 methods agree in sign, and span 3.0, or 86% of ωB97M-V's value. They share the structures and the model of the water, whose errors aren't in that spread.", "in_another_continuum": {"ωB97M-V in C-PCM": -8.5}}], "free_energy's_parts_kJ_per_mol": {"ωB97M-V energy in a vacuum": 299.9, "ωB97M-V SMD solvation": 853.2, "the protons' cited hydration": -1112.5, "B3LYP-D4 nuclear motion, with spin and symmetry": -60.5, "total with no outer waters": -19.9, "ωB97M-V change to the model with outer waters": 37.2, "total with 12 outer waters": 17.3}, "species": [{"species": "[Ga(C₃H₄N₂)₂(H₂O)₄]³⁺", "spin": "singlet", "coordination_number": 6, "shape": "octahedral", "opposite_each_other": ["H₂O and H₂O", "H₂O and H₂O", "ring N of C₃H₄N₂ and ring N of C₃H₄N₂"], "bonds_to_the_centre": [{"donor": "ring N of C₃H₄N₂", "B3LYP-D4_lengths_Å": [1.994, 1.995], "ωB97M-V_bond_orders": [0.5, 0.5]}, {"donor": "H₂O", "B3LYP-D4_lengths_Å": [2.047, 2.052, 2.053, 2.053], "ωB97M-V_bond_orders": [0.38, 0.37, 0.36, 0.36]}], "ωB97M-V_charges_e": {"Ga": 1.31, "C₃H₄N₂, on average": 0.37, "H₂O, on average": 0.24}, "the_ligands'_movable_protons_are_on": {"ring N": 2}, "most_positive_proton": {"on": "O", "ωB97M-V_charge_e": 0.451, "B3LYP-D4_bond_length_Å": 0.973}, "ωB97M-V_levels_eV": {"highest filled": -9.687, "lowest empty": 0.36}, "ωB97M-V_dipole_D": 3.16, "ωB97M-V_SMD_solvation_energy_kJ_per_mol": -1628.9, "B3LYP-D4_zero_point_energy_kJ_per_mol": 654.7, "symmetry_number": 8, "searched": {"relaxations by the learned potential": 220, "constitutions ranked by DFT": 5, "forms that DFT began to relax": 7}, "B3LYP-D4_harmonic_wavenumbers_cm⁻¹": "34 48 51 63 104 106 116 124 148 164 172 175 188 194 215 223 231 234 254 262 314 322 359 366 370 404 432 505 548 627 628 655 659 694 698 702 712 718 730 766 767 876 877 899 900 932 932 971 974 1078 1081 1107 1114 1141 1142 1211 1213 1287 1290 1371 1372 1466 1466 1550 1551 1584 1588 1591 1592 1600 1607 3283 3286 3298 3300 3303 3304 3585 3586 3720 3722 3724 3726 3793 3797 3797 3797", "B3LYP-D4_atoms_Å": "Ga 0.000 0.000 0.000; C 1.359 3.598 1.629; C 0.624 2.880 0.727; N 0.832 1.531 0.971; C 1.674 1.438 2.002; N 2.004 2.668 2.416; H 1.479 4.667 1.778; H -0.026 3.226 -0.071; H 2.043 0.519 2.448; C -1.015 -3.317 -2.325; C -0.107 -2.450 -1.783; N -0.797 -1.517 -1.021; C -2.095 -1.818 -1.105; N -2.251 -2.898 -1.882; H -0.893 -4.178 -2.977; H 0.973 -2.424 -1.884; H -2.909 -1.282 -0.625; O -0.743 -0.711 1.770; O 0.816 0.664 -1.762; O -1.735 1.053 -0.309; O 1.700 -1.089 0.375; H -1.441 -1.388 1.751; H 1.580 -1.998 0.701; H 1.220 1.548 -1.806; H -1.769 1.606 -1.108; H -2.077 1.598 0.422; H -1.013 -0.055 2.438; H 2.634 2.873 3.191; H -3.146 -3.333 -2.104; H 0.288 0.557 -2.573; H 2.343 -1.138 -0.353", "its_clusters_with_outer_waters": [{"hydrogen_bonds_given_to_the_outer_waters": 9, "hydrogen_bonds_taken_from_them": 0, "ωB97M-V_charge_on_them_e": 0.78, "B3LYP-D4_bonds_to_the_centre_Å": {"ring N of C₃H₄N₂": [2.022, 2.03], "H₂O": [2.001, 2.001, 2.043, 2.045]}, "ωB97M-V_chemical_potential_less_that_with_no_outer_waters_kJ_per_mol": -70.0}], "the_first_cluster's_B3LYP-D4_atoms_Å": "Ga 0.000 0.000 0.000; C 1.809 3.363 1.769; C 0.946 2.776 0.879; N 0.938 1.414 1.114; C 1.771 1.188 2.128; N 2.313 2.341 2.543; H 2.106 4.398 1.910; H 0.350 3.225 0.092; H 1.994 0.219 2.564; C -1.381 -2.975 -2.630; C -0.414 -2.135 -2.145; N -0.957 -1.391 -1.113; C -2.224 -1.770 -0.976; N -2.508 -2.724 -1.877; H -1.369 -3.712 -3.428; H 0.618 -2.013 -2.457; H -2.935 -1.381 -0.252; O -0.837 -0.807 1.680; O 0.812 0.756 -1.665; O -1.670 1.176 -0.101; O 1.569 -1.237 0.111; H -0.251 -1.263 2.346; H 1.459 -2.155 0.496; H 1.701 1.200 -1.557; H -1.655 2.045 -0.576; H -2.056 1.345 0.798; H -1.404 -0.160 2.169; H 3.042 2.425 3.275; H -3.413 -3.181 -1.982; H 0.261 1.260 -2.333; H 2.498 -0.916 0.271; O 4.049 -0.303 0.417; H 4.723 -0.858 -0.003; H 4.348 -0.179 1.355; O 0.609 -2.194 3.434; H 0.083 -2.557 4.162; H 1.450 -1.849 3.844; O 6.328 4.297 3.491; H 5.897 5.111 3.186; H 6.878 4.018 2.741; O 1.245 -3.618 1.198; H 0.963 -3.267 2.077; H 0.462 -4.059 0.834; O -0.709 2.024 -3.406; H -0.221 2.541 -4.065; H -1.152 2.685 -2.827; O -1.863 3.538 -1.426; H -2.784 3.835 -1.505; H -1.372 4.308 -1.098; O 4.808 -0.068 3.025; H 5.690 -0.436 3.184; H 4.810 0.826 3.452; O -1.006 3.209 3.726; H -0.372 3.526 3.059; H -0.451 2.873 4.447; O 3.249 1.753 -1.252; H 3.598 1.087 -0.612; H 3.171 2.573 -0.740; O -2.380 1.245 2.477; H -3.286 1.194 2.817; H -1.920 1.962 2.987; O 4.555 2.365 4.233; H 4.538 2.341 5.202; H 5.202 3.074 3.985; O 2.903 -1.358 4.554; H 2.755 -0.747 5.292; H 3.581 -0.914 3.990"}, {"species": "[Ga(C₃H₄N₂)₂(OH)(H₂O)₃]²⁺", "spin": "singlet", "coordination_number": 6, "shape": "octahedral", "opposite_each_other": ["H₂O and H₂O", "H₂O and ring N of C₃H₄N₂", "OH and ring N of C₃H₄N₂"], "bonds_to_the_centre": [{"donor": "ring N of C₃H₄N₂", "B3LYP-D4_lengths_Å": [2.016, 2.027], "ωB97M-V_bond_orders": [0.47, 0.46]}, {"donor": "OH", "B3LYP-D4_lengths_Å": [1.872], "ωB97M-V_bond_orders": [0.65]}, {"donor": "H₂O", "B3LYP-D4_lengths_Å": [2.107, 2.11, 2.13], "ωB97M-V_bond_orders": [0.33, 0.33, 0.31]}], "ωB97M-V_charges_e": {"Ga": 1.26, "C₃H₄N₂, on average": 0.34, "H₂O, on average": 0.21, "OH": -0.56}, "the_ligands'_movable_protons_are_on": {"ring N": 2}, "most_positive_proton": {"on": "O", "ωB97M-V_charge_e": 0.442, "B3LYP-D4_bond_length_Å": 0.973}, "ωB97M-V_levels_eV": {"highest filled": -9.466, "lowest empty": 0.455}, "ωB97M-V_dipole_D": 4.52, "ωB97M-V_SMD_solvation_energy_kJ_per_mol": -775.8, "B3LYP-D4_zero_point_energy_kJ_per_mol": 618.8, "symmetry_number": 1, "searched": {"relaxations by the learned potential": 220, "constitutions ranked by DFT": 10, "forms that DFT began to relax": 9}, "other_forms": [{"form": "[Ga(C₃H₄N₂)₂(OH)(H₂O)₂]²⁺", "spin": "singlet", "shape": "trigonal bipyramidal", "donors": {"ring N of C₃H₄N₂": 2, "OH": 1, "H₂O": 2}, "the_ligands'_movable_protons_are_on": {"ring N": 2}, "free_energy_above_it_with_no_outer_waters_kJ_per_mol": {"ωB97M-V": 2.3, "PBE0-D3(BJ)": -3.4, "r²SCAN-D4": 5.9, "LC-ωPBE-D3(BJ)": -4.9}}, {"form": "[Ga(C₃H₄N₂)₂(OH)(H₂O)]²⁺", "spin": "singlet", "shape": "tetrahedral", "donors": {"ring N of C₃H₄N₂": 2, "OH": 1, "H₂O": 1}, "the_ligands'_movable_protons_are_on": {"ring N": 2}, "free_energy_above_it_with_no_outer_waters_kJ_per_mol": {"ωB97M-V": 12.1, "PBE0-D3(BJ)": 1.7, "r²SCAN-D4": 18.8, "LC-ωPBE-D3(BJ)": -1.2}}], "B3LYP-D4_harmonic_wavenumbers_cm⁻¹": "27 47 65 72 86 109 113 125 141 144 155 174 184 192 202 210 224 229 238 252 261 289 320 324 437 460 504 567 622 625 630 645 654 660 664 695 698 764 766 860 868 871 894 897 932 933 970 971 1077 1078 1104 1106 1141 1142 1210 1210 1286 1289 1374 1377 1463 1464 1547 1553 1577 1583 1586 1590 1599 3280 3282 3289 3292 3297 3299 3589 3590 3727 3729 3732 3799 3806 3807 3818", "B3LYP-D4_atoms_Å": "Ga 0.000 0.000 0.000; C 2.548 -1.021 -3.194; C 2.060 -1.202 -1.927; N 1.084 -0.249 -1.694; C 0.984 0.493 -2.794; N 1.855 0.051 -3.715; H 3.311 -1.548 -3.760; H 2.336 -1.937 -1.177; H 0.308 1.332 -2.942; C 3.739 0.044 1.891; C 2.856 0.439 0.922; N 1.644 -0.191 1.152; C 1.792 -0.951 2.236; N 3.044 -0.829 2.701; H 4.779 0.301 2.072; H 3.002 1.118 0.088; H 1.029 -1.581 2.686; O 0.343 2.079 0.036; O -0.266 -2.089 0.126; O -1.673 0.315 -0.781; O -1.060 0.121 1.843; H -0.605 -2.405 0.982; H -0.742 0.764 2.499; H -0.450 2.566 -0.247; H -1.727 -0.064 -1.669; H 3.413 -1.308 3.521; H 1.978 0.450 -4.645; H -1.992 0.345 1.679; H -0.898 -2.415 -0.537; H 0.621 2.484 0.875", "forms_compared_with_outer_waters": {"about": "Each is from its own search, and as DFT left it. Their free energies are by ωB97M-V and the learned potential's vibrations, and are unsure by about 10 kJ/mol. ", "forms": [{"form": "[Ga(C₃H₄N₂)₂(OH)(H₂O)₃]²⁺", "spin": "singlet", "shape": "octahedral", "donors": {"ring N of C₃H₄N₂": 2, "H₂O": 3, "OH": 1}, "the_ligands'_movable_protons_are_on": {"ring N": 2}, "free_energy_kJ_per_mol": 0}, {"form": "[Ga(C₃H₄N₂)₂(OH)(H₂O)₂]²⁺", "spin": "singlet", "shape": "trigonal bipyramidal", "donors": {"ring N of C₃H₄N₂": 2, "OH": 1, "H₂O": 2}, "the_ligands'_movable_protons_are_on": {"ring N": 2}, "free_energy_kJ_per_mol": 16}]}, "its_clusters_with_outer_waters": [{"hydrogen_bonds_given_to_the_outer_waters": 8, "hydrogen_bonds_taken_from_them": 2, "ωB97M-V_charge_on_them_e": 0.43, "B3LYP-D4_bonds_to_the_centre_Å": {"ring N of C₃H₄N₂": [2.04, 2.044], "OH": [1.939], "H₂O": [2.03, 2.044, 2.085]}, "ωB97M-V_chemical_potential_less_that_with_no_outer_waters_kJ_per_mol": -39.8}], "the_first_cluster's_B3LYP-D4_atoms_Å": "Ga 0.000 0.000 0.000; C 1.779 -1.340 -3.587; C 1.409 -1.508 -2.277; N 0.746 -0.369 -1.862; C 0.719 0.467 -2.899; N 1.332 -0.090 -3.955; H 2.311 -1.990 -4.276; H 1.570 -2.351 -1.612; H 0.274 1.459 -2.904; C 4.082 0.201 1.058; C 3.036 0.390 0.193; N 1.882 -0.079 0.792; C 2.226 -0.540 1.993; N 3.547 -0.388 2.183; H 5.141 0.429 0.973; H 3.030 0.825 -0.802; H 1.550 -0.978 2.722; O 0.369 2.042 -0.201; O -0.199 -1.990 0.347; O -1.807 0.249 -0.659; O -0.687 0.341 1.894; H -0.274 -2.270 1.296; H -0.992 1.268 2.077; H -0.473 2.534 -0.335; H -1.851 0.040 -1.603; H 4.069 -0.668 3.034; H 1.449 0.352 -4.886; H -1.419 -0.245 2.219; H -0.972 -2.440 -0.108; H 0.774 2.434 0.623; O 3.079 5.111 1.853; H 2.742 5.958 2.187; H 3.309 5.290 0.927; O 1.281 3.078 2.091; H 1.714 2.392 2.622; H 1.935 3.817 2.015; O -2.308 -3.289 -0.611; H -2.988 -2.645 -0.311; H -2.292 -3.983 0.090; O -2.764 -1.053 2.927; H -3.288 -1.086 2.089; H -3.030 -0.230 3.403; O 1.683 1.061 -6.514; H 0.867 1.415 -6.903; H 2.298 1.812 -6.516; O -1.499 2.886 2.408; H -0.563 3.183 2.395; H -1.845 3.046 1.501; O -2.072 -5.012 1.558; H -1.472 -5.758 1.408; H -1.553 -4.367 2.091; O -0.768 -2.907 2.824; H -1.476 -2.261 3.060; H -0.166 -2.945 3.582; O -3.132 1.387 4.143; H -2.585 1.976 3.579; H -4.013 1.791 4.154; O -3.764 -1.155 0.401; H -4.620 -0.811 0.106; H -3.061 -0.563 -0.010; O 5.038 -1.120 4.471; H 4.996 -2.064 4.689; H 4.766 -0.670 5.287; O -2.265 2.819 -0.241; H -2.786 3.280 -0.915; H -2.272 1.844 -0.472"}], "run_times": ["a search by a learned potential (OrbMol-v2, with a cheap continuum), with single points and forces by B3LYP-D4 in C-PCM water in PySCF, 2 runs (30 to 31 atoms): 571 to 654 s each on 16 vCPUs (AMD EPYC, Intel Xeon).", "relaxation of the likeliest forms by B3LYP-D4 in C-PCM water, in PySCF, 3 runs (30 to 31 atoms): 241 to 1,096 s each on 16 vCPUs (AMD EPYC, Intel Xeon).", "a search by a learned potential (OrbMol-v2, with a cheap continuum), with single points by B3LYP-D4 in C-PCM water in PySCF (3 atoms): 18 s on 8 vCPUs (AMD EPYC).", "relaxation of the likeliest forms by B3LYP-D4 in C-PCM water, in PySCF (3 atoms): 17 s on 4 vCPUs (AMD EPYC).", "vibrations by B3LYP-D4 in C-PCM water, in PySCF (3 atoms): 5 s on 4 vCPUs (AMD EPYC).", "def2-TZVPD single points in PySCF, in four functionals in SMD water, and in ωB97M-V also in C-PCM and a vacuum, 2 runs (3 to 24 atoms): 11 to 1,247 s each on 4 vCPUs (AMD EPYC, Intel Xeon).", "def2-TZVPD single points in PySCF, in four functionals in SMD water, and in ωB97M-V also in C-PCM and a vacuum, 8 runs (27 to 31 atoms): 678 to 1,565 s each on 8 vCPUs (AMD EPYC, Intel Xeon).", "vibrations by B3LYP-D4 in C-PCM water, in PySCF, 5 runs (24 to 31 atoms): 678 to 1,797 s each on 16 vCPUs (AMD EPYC, Intel Xeon).", "a search of outer waters by a learned potential (OrbMol-v2, with a cheap continuum), 3 runs (63 to 67 atoms): 1,390 to 1,724 s each on 32 vCPUs (AMD EPYC).", "relaxation with outer waters by B3LYP-D4 in C-PCM water, in PySCF, 3 runs (63 to 67 atoms): 794 to 1,873 s each on 32 vCPUs (AMD EPYC, Intel Xeon).", "vibrations with outer waters by B3LYP-D4 in C-PCM water, in PySCF, 8 runs (66 to 67 atoms): 2,661 to 7,658 s each on 32 vCPUs (AMD EPYC, Intel Xeon).", "def2-TZVPD single points in PySCF, in three functionals in SMD water, 3 runs (63 to 67 atoms): 1,435 to 1,909 s each on 32 vCPUs (AMD EPYC)."]}